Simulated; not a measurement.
{"formula": "RbNa2PO4", "space_group": "I-42m", "property": "relaxed structure and formation energy", "method": {"name": "r²SCAN", "program": "dft", "known_error": "On oxides and halides in our tests, it missed measured formation enthalpies by 0.07 eV per atom and volumes by 1% on average. Its competing phases and elements may have used any of our builds. Put on one zero, their energies agreed within 0.13 meV per atom in nine of ten, but about one magnetic run in fifty ended in another state."}, "notes": ["A learned potential took the relaxation's first steps, and DFT finished it. No distortion of lower symmetry was looked for, except any that an order of spins or orbitals brings, so the crystal may be unstable against one.", "The hull is built from a list of measured and predicted phases of these elements, in the same method. Most of those were relaxed by a learned potential and then loosely by DFT, which in a few left the potential's cell as it was.", "The formation energy is relative to bcc Rb, bcc Na, black P (measured enthalpies usually start from red P or else from white P, which lies higher) and O₂ molecules.", "Our list of phases has no other structure of this formula, so none was compared.", "The gap in r²SCAN is typically 20 to 30% too narrow, by our tests."], "values": {"formation_energy_eV_per_atom": -2.364, "energy_above_hull_meV_per_atom": 2, "cohesive_energy_eV_per_atom": 4.57, "band_gap_eV": 4.94, "gap_is_direct": false, "least_direct_gap_eV": 5.02, "density_g_per_cm3": 3.24, "volume_Å3_per_atom": 14.52, "magnetic_order": "none", "dimensions_of_bonding": 3, "is_polar": false, "nearest_neighbours_Å": {"P–O": 1.55, "Na–O": 2.32, "Rb–O": 2.86}, "neighbours": {"Rb": "8 O (4 at 2.86 and 4 at 3.04 Å)", "Na": "4 O at 2.32 Å [NaO₄, with angles of 99 and 132°]", "P": "4 O at 1.55 Å", "O": "1 P at 1.55 Å, 2 Na at 2.32 Å and 2 Rb at 2.86 and 3.04 Å"}, "shortest_distances_of_other_pairs_Å": {"Rb–Na": 3.36, "Na–Na": 3.65}, "lowest_mixture_of_other_formulas": [{"formula": "Na3PO4", "space_group": "P-42_1c", "share_of_atoms": 0.667, "formation_energy_eV_per_atom": -2.371, "structure_is_from": "the Materials Project"}, {"formula": "Rb3PO4", "space_group": "Pnma", "share_of_atoms": 0.333, "formation_energy_eV_per_atom": -2.357, "structure_is_from": "the Materials Project"}], "energy_above_that_mixture_meV_per_atom": 2}, "structure": {"cell": {"a": 5.64, "c": 7.307}, "sites": [["Rb", "2a", 0, 0, 0], ["Na", "4d", 0, 0.5, 0.25], ["P", "2b", 0, 0, 0.5], ["O", "8i", 0.1594, 0.1594, 0.3782]], "relaxed_in": "r²SCAN", "before_relaxation": {"source": "a calculated one, made by putting other elements into a structure from the Materials Project or the Crystallography Open Database and relaxing it with the learned potential PET-OMat", "space_group": "I-42m", "cell": {"a": 5.699, "c": 7.495}, "sites": [["Rb", "2a", 0, 0, 0], ["Na", "4d", 0, 0.5, 0.25], ["P", "2b", 0, 0, 0.5], ["O", "8i", 0.1593, 0.1593, 0.3801]]}}, "notes_on_the_results": {"notes": ["Through its 4 O, Na shares corners with 4 Na (Na–O–Na 119°) and 4 P. Through its 4 O, P shares corners with 8 Na. That count leaves out Rb.", "The relaxed crystal is itself among the listed phases, one from Alexandria.", "No moments survive from a start with parallel spins.", "The band gap is indirect, from the zone-boundary point k = (0.5, 0.5, 0) to Γ. The least direct gap lies at Γ. Here k is in the reciprocal axes of the conventional cell."]}, "run_times": {"relaxation_and_ground_state": ["The learned potential PET-MAD, first guess at the structure, which DFT may not use (8 atoms): 23 s on 4 vCPUs (AMD EPYC).", "r²SCAN single point, 2 runs (8 atoms): 8 s (72 k-points, spin-polarised) and 8 s (7×7×7 k-mesh) on 4 vCPUs (AMD EPYC).", "r²SCAN relaxation (8 atoms, 72 k-points, 5 steps): 8 s on 4 vCPUs (Intel Xeon).", "r²SCAN single point with band energies, 2 runs (8 atoms, 72 k-points): 6 s (bands at 8 k-points) and 11 s (bands at 62 k-points) on 4 vCPUs (AMD EPYC).", "Together these used 4.3 vCPU-minutes."]}}